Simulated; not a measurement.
{"material": "amorphous Al₅₆B₄₄ oxynitride with 39% N", "family": "silicate glasses and oxynitrides", "design": {"base": "B", "second": "Al", "second_percent": 56, "third": null, "third_percent": 0, "fourth": null, "fourth_percent": 0, "nitrogen": 39}, "nominal_atomic_percent": {"Al": 24.83, "B": 19.51, "N": 21.71, "O": 33.95}, "method": "One cell of this glass, which learned potentials quenched from the melt and DFT then relaxed. One cell's values scatter about the glass's. Springs kept the hot anions from pairing. So fast a quench leaves more disorder than a real glass has, and the composition may really crystallise or unmix. VASP then calculated the cells in r²SCAN+rVV10 at one k-point, without spin. A cell counts as relaxed if no force is over 0.15 eV/Å. A learned potential proposes how the ions follow a strain or a field, and directions in which it slides are pinned. That can leave one cell's modulus a fifth too high. The moduli are Voigt's averages, an upper bound. Neighbours are counted within 1.32 times the cation's usual distance to its three nearest anions, and their means are over the cations. The mean bond length averages each kind of bond's median. The formation energy is from the elements' crystals and molecules, whose runs had their own cutoff and k-meshes, with no correction. The electrons' responses are plain r²SCAN's. The spectrum is of independent electrons on a finer mesh, with the empty bands raised by HSE06's shift. Tauc's line is fitted where α is 30,000 to 200,000 per cm, and no gap is given where it ends well below the cells' lowest transitions. The index is at 633 nm, from ε∞ in a finite field, with that spectrum's dispersion.", "check_against_measurements": {"summary": "Against measurements on dense films and bulk glasses of oxides and oxynitrides, this method's mean error, and its root-mean-square error in a change, were: density 1% low and 5% (45 cases); Young's modulus 18% low and 21% (29 cases); index 1% high and 3% (34 cases); dielectric constant κ 3% low and 37% (76 cases); Tauc gap 13% low and 23% (31 cases, and 1 with no value). Over amorphous materials of all sorts, they were 1% high and 2% for 50 bond lengths, and 1% high and 13% for 53 coordination numbers. No formation energy or thermal conductivity was compared.", "properties": {"density": {"bar": "met", "least_change_taken_as_resolved": "12%"}, "Young's modulus": {"bar": "missed, with an error in a change of 21% (23% among films), against a bar of 11% and 64% for predicting no change", "least_change_taken_as_resolved": "26%"}, "refractive index": {"bar": "missed, with an error in a change of 4.1% among films, against a bar of 3.5% and 19% for predicting no change", "least_change_taken_as_resolved": "7%"}, "dielectric constant κ": {"bar": "missed, with an error in a change of 37% (45% among films), against a bar of 15% and 90% for predicting no change", "least_change_taken_as_resolved": "57%"}, "Tauc gap": {"bar": "missed, with an error in a change of 23%, against a bar of 9% and 39% for predicting no change", "least_change_taken_as_resolved": "26%"}, "mean bond length": {"bar": "missed, with an error in a change of 2.7% among films, against a bar of 2% and 22% for predicting no change", "least_change_taken_as_resolved": "4%"}, "mean coordination number": {"bar": "missed, with an error in a change of 13% (15% among films), against a bar of 10% and 69% for predicting no change", "least_change_taken_as_resolved": "17%"}}}, "caution": "Some of these results are doubtful; see the notes after them.", "atoms_in_the_cell": {"Al": 24, "B": 19, "N": 21, "O": 33}, "density_g_per_cm3": 2.692, "youngs_modulus_gpa": 137.808, "mean_coordination": 3.744, "mean_bond_length_angstrom": 1.689, "formation_energy_ev_per_atom": -2.175, "static_dielectric_constant": 7.247, "refractive_index": 1.77, "tauc_gap_ev": 4.584, "bulk_modulus_gpa": 102.575, "shear_modulus_gpa": 53.996, "electronic_dielectric_constant": 3.063, "hse06_gap_between_levels_at_gamma_ev": 4.354, "failures": [], "structure_from_the_learned_potential": {"cubic_cell_side_angstrom": 10.108, "positions_angstrom": {"Al": [[2.668, 7.245, 5.308], [7.573, 3.733, 7.05], [4.828, 3.424, 2.576], [2.407, 8.912, 2.61], [4.363, 7.459, 7.876], [5.757, 5.912, 2.78], [1.757, 7.403, 8.776], [9.675, 2.468, 0.248], [4.152, 1.166, 1.14], [6.701, 3.325, 0.302], [9.821, 7.662, 1.163], [10.015, 8.072, 6.454], [4.189, 9.92, 8.6], [9.572, 2.614, 4.774], [2.684, 2.45, 8.855], [7.642, 6.035, 1.056], [2.838, 6.226, 2.319], [5.064, 8.274, 0.83], [9.344, 9.818, 3.467], [8.04, 7.383, 3.646], [6.474, 10.068, 2.768], [7.857, 6.784, 8.332], [10.042, 4.812, 2.76], [1.802, 9.861, 7.046]], "B": [[0.193, 0.912, 8.319], [6.42, 0.065, 6.957], [7.957, 1.606, 8.437], [7.239, 3.832, 3.215], [1.145, 0.271, 1.45], [1.355, 4.472, 0.621], [7.88, 8.694, 5.864], [5.453, 2.955, 5.165], [1.632, 0.81, 4.679], [1.16, 4.754, 5.606], [4.059, 1.103, 3.894], [9.907, 5.399, 7.378], [8.261, 2.22, 2.411], [3.306, 1.989, 6.062], [5.418, 7.053, 5.184], [3.348, 4.92, 9.064], [4.724, 3.613, 7.382], [8.601, 9.515, 7.71], [5.785, 5.304, 8.825]], "N": [[6.125, 3.297, 3.929], [9.319, 1.784, 8.771], [8.937, 8.404, 4.911], [8.22, 8.182, 7.205], [7.543, 0.353, 7.878], [1.561, 5.058, 1.887], [6.364, 6.765, 4.281], [2.376, 4.087, 9.683], [6.854, 4.609, 2.054], [4.666, 4.411, 8.591], [4.262, 2.103, 5.051], [2.849, 8.761, 8.086], [0.276, 1.008, 4.31], [10.027, 9.738, 7.681], [0.471, 9.214, 2.105], [8.525, 5.272, 7.554], [2.124, 1.224, 5.992], [5.762, 3.594, 6.445], [4.399, 7.303, 6.002], [9.024, 6.398, 2.406], [8.685, 3.35, 3.201]], "O": [[6.119, 7.008, 1.425], [5.437, 9.968, 1.276], [0.006, 4.11, 0.445], [4.199, 5.135, 2.718], [8.057, 2.348, 1.033], [1.052, 7.323, 0.179], [8.418, 7.166, 10.001], [1.526, 1.18, 8.509], [6.817, 9.536, 5.754], [5.246, 2.693, 0.99], [5.992, 6.473, 8.166], [5.112, 0.202, 3.762], [3.552, 7.738, 1.556], [7.945, 1.029, 2.977], [5.138, 0.282, 7.217], [3.198, 6.275, 8.764], [7.12, 2.706, 8.683], [5.105, 8.516, 9.211], [2.17, 5.602, 5.49], [2.418, 7.406, 3.595], [0.465, 6.715, 7.583], [0.493, 4.187, 4.518], [0.599, 1.45, 1.146], [0.641, 4.434, 6.856], [7.715, 8.832, 2.712], [3.526, 2.811, 7.253], [2.686, 0.182, 3.917], [3.782, 1.972, 2.705], [8.472, 2.676, 6.067], [3.863, 1.284, 9.494], [6.766, 5.001, 9.731], [2.543, 0.095, 1.314], [1.514, 8.468, 5.85]]}}, "structure_relaxed_by_dft": {"cubic_cell_side_angstrom": 10.109, "positions_angstrom": {"Al": [[2.666, 7.252, 5.311], [7.564, 3.725, 7.043], [4.817, 3.422, 2.587], [2.407, 8.913, 2.608], [4.372, 7.457, 7.882], [5.76, 5.918, 2.784], [1.767, 7.397, 8.772], [9.674, 2.479, 0.246], [4.154, 1.17, 1.139], [6.699, 3.329, 0.295], [9.83, 7.654, 1.163], [10.009, 8.059, 6.453], [4.19, 9.917, 8.6], [9.578, 2.614, 4.772], [2.681, 2.446, 8.862], [7.643, 6.034, 1.053], [2.843, 6.228, 2.331], [5.075, 8.279, 0.835], [9.336, 9.823, 3.45], [8.049, 7.388, 3.633], [6.477, 10.073, 2.766], [7.86, 6.788, 8.332], [10.048, 4.806, 2.745], [1.785, 9.853, 7.054]], "B": [[0.19, 0.916, 8.325], [6.419, 0.072, 6.958], [7.948, 1.602, 8.444], [7.235, 3.831, 3.221], [1.139, 0.275, 1.442], [1.359, 4.484, 0.626], [7.883, 8.696, 5.848], [5.444, 2.947, 5.166], [1.625, 0.805, 4.674], [1.178, 4.743, 5.608], [4.051, 1.093, 3.903], [9.907, 5.387, 7.382], [8.273, 2.227, 2.409], [3.286, 1.988, 6.065], [5.429, 7.052, 5.195], [3.353, 4.92, 9.073], [4.718, 3.601, 7.388], [8.599, 9.513, 7.723], [5.79, 5.307, 8.813]], "N": [[6.124, 3.29, 3.933], [9.312, 1.784, 8.773], [8.951, 8.407, 4.902], [8.229, 8.183, 7.197], [7.535, 0.352, 7.891], [1.573, 5.058, 1.891], [6.383, 6.76, 4.295], [2.38, 4.088, 9.69], [6.86, 4.616, 2.064], [4.667, 4.417, 8.582], [4.244, 2.097, 5.054], [2.849, 8.76, 8.089], [0.275, 1.011, 4.292], [10.02, 9.744, 7.684], [0.468, 9.217, 2.094], [8.522, 5.269, 7.544], [2.106, 1.215, 5.996], [5.758, 3.585, 6.447], [4.4, 7.309, 6.005], [9.03, 6.396, 2.399], [8.701, 3.352, 3.201]], "O": [[6.124, 7.011, 1.428], [5.445, 9.974, 1.276], [10.109, 4.124, 0.45], [4.204, 5.137, 2.721], [8.055, 2.363, 1.028], [1.057, 7.326, 0.171], [8.418, 7.174, 10.001], [1.525, 1.182, 8.515], [6.841, 9.568, 5.746], [5.245, 2.704, 0.996], [6.003, 6.481, 8.157], [5.112, 0.192, 3.763], [3.566, 7.746, 1.576], [7.94, 1.036, 2.971], [5.134, 0.276, 7.217], [3.217, 6.287, 8.793], [7.117, 2.715, 8.681], [5.104, 8.517, 9.218], [2.186, 5.599, 5.498], [2.396, 7.409, 3.598], [0.472, 6.71, 7.584], [0.508, 4.179, 4.516], [0.593, 1.463, 1.151], [0.645, 4.421, 6.86], [7.724, 8.842, 2.707], [3.513, 2.805, 7.261], [2.687, 0.171, 3.913], [3.779, 1.968, 2.706], [8.468, 2.678, 6.057], [3.865, 1.28, 9.495], [6.764, 5.005, 9.735], [2.545, 0.098, 1.31], [1.505, 8.472, 5.857]]}}, "notes_on_the_results": {"known_limit": "Over the 6 cells of amorphous Al₅₆B₄₄ oxynitride with 39% N, 6 of the 114 B atoms have only two neighbours. The learned potential's fast quench often leaves such atoms, so boron's coordination here, and the properties that depend on it, needn't be a real glass's."}, "run_times": ["melt and quench on the learned potential PET-MAD-S 1.6 (with VASP's single points, to correct its pressure), 6 runs (97 to 99 atoms): 5,778 to 6,506 s each on 4 vCPUs (AMD EPYC).", "r²SCAN+rVV10 relaxation in VASP, 6 runs (97 to 99 atoms): 263 to 509 s each on 16 vCPUs (AMD EPYC).", "r²SCAN response to a field in VASP, 4 runs (97 atoms): 503 to 1,112 s each on 16 vCPUs (AMD EPYC).", "r²SCAN+rVV10 force constants in VASP, 4 runs (97 atoms): 565 to 1,148 s each on 16 vCPUs (AMD EPYC).", "r²SCAN+rVV10 elastic constants in VASP, 6 runs (97 to 99 atoms): 424 to 934 s each on 16 vCPUs (AMD EPYC, Intel Xeon).", "HSE06 levels in VASP, 4 runs (97 atoms): 76 to 105 s each on 16 vCPUs (AMD EPYC, Intel Xeon).", "r²SCAN optical spectrum in VASP, 4 runs (97 atoms): 336 to 507 s each on 16 vCPUs (AMD EPYC)."]}